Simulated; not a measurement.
{"formula": "Hf3Zr3CoAl2", "space_group": "P-62m", "property": "orbital make-up of the electronic states", "method": {"name": "r²SCAN, with Löwdin's projections of the states", "program": "our DFT code", "known_error": "In our tests on 61 crystals, our DFT code and VASP agreed within 0.05 eV on a centre and 1 point on a share nine times in ten, but another choice of orbitals often changes a share by 10 to 60% of itself, and typically moves a centre by 0.1 eV, or by 0.3 for an early metal's d and 0.7 for a metal's p."}, "notes": ["Our DFT code projects the states on free atoms' orbitals, made orthogonal by Löwdin's method, and our own script averages over energy, so counts and shares are approximate.", "A shell's centre is the mean energy of the middle 80% of its filled states, over all its element's atoms, and its marks are the means around their 10% and 90% points. Its count includes its share of the bonds, so a formally empty shell has one too.", "Energies are from the Fermi level, and states are counted down to −12 eV, or −17 for Hf 5d, Zr 4d and Al 3p. A shell may have gaps between its marks, so its centre is a mean and needn't be a level. Weight in a distant band can pull a mark far out, and the centre too.", "Densities of states are of both spins, and are converged to about 5%, except beside narrow peaks and in dips. Those at the Fermi level are averaged over about 0.1 eV, so beside a steep edge they take in its tail.", "The rest of the states lies in shells that aren't named, such as most elements' outer s, or in no orbital, as between the atoms. Most metals' empty p shells aren't projected on, so their neighbours' counts and shares take in part of that weight.", "These states are calculated without spin–orbit coupling, which would split Hf 5d.", "The remaining notes are on the crystal's structure and ground state.", "r²SCAN puts the magnetic metals Cr, Fe and Co too low in energy beside many of their compounds, so one that has been made can seem unstable, most of all where that element is among its competing phases."], "caution": "The crystal's structure or ground state is in some doubt; see the notes after the results.", "values": {"filled_shells": {"Hf 5d": {"electrons_per_atom": 3.0, "centre_eV": -1.66, "lower_mark_eV": -3.7, "upper_mark_eV": -0.3}, "Zr 4d": {"electrons_per_atom": 3.1, "centre_eV": -1.39, "lower_mark_eV": -3.8, "upper_mark_eV": -0.2}, "Co 3d": {"electrons_per_atom": 7.9, "centre_eV": -2.05, "lower_mark_eV": -2.9, "upper_mark_eV": -0.9}, "Al 3p": {"electrons_per_atom": 2.4, "centre_eV": -1.98, "lower_mark_eV": -4.5, "upper_mark_eV": -0.5}}, "states_at_the_fermi_level_per_eV_per_atom": 1.14, "mean_states_per_eV_per_atom_in_ranges_from_the_fermi_level": {"−1.5 to 0 eV": 1.16, "−0.3 to 0 eV": 1.11, "0 to 0.3 eV": 0.86, "0 to 1.5 eV": 0.66}, "shares_at_the_fermi_level_percent": {"Zr 4d": 41, "Hf 5d": 30, "Al 3p": 8, "Co 3d": 7, "the rest": 14}, "states_at_the_fermi_level_per_eV_per_atom_of_its_element": {"Hf 5d": 1.01, "Zr 4d": 1.41, "Co 3d": 0.69, "Al 3p": 0.41}}, "structure": {"cell": {"a": 7.866, "c": 3.332}, "sites": [["Hf", "3f", 0.2465, 0, 0], ["Zr", "3g", 0.5994, 0, 0.5], ["Co", "1b", 0, 0, 0.5], ["Al", "2c", "1/3", "2/3", 0]], "relaxed_in": "r²SCAN", "starting_structure": "a calculated one from the Open Quantum Materials Database"}, "ground_state": {"method": "r²SCAN", "program": "our DFT code", "energy_above_hull_meV_per_atom": 12, "magnetic_order": "ferromagnetic", "kind_of_order_is_decided_in_this_method": false}, "notes_on_the_results": {"notes": ["Within 1.5 eV of the Fermi level the density of states, per eV and atom and averaged over about 0.1 eV, is highest (1.49) at −0.45 eV. It stays above half of that from −1.48 to +0.23 eV. Within 1.5 eV of the Fermi level it is lowest (0.51) at +0.60 eV.", "The remaining notes are on the crystal's structure and ground state.", "DFT often gives a metal weak moments that the real one lacks, so this one's may not be real."]}, "run_times": {"this_property": ["Our DFT code, r²SCAN single point with density of states, 2 runs (9 atoms, 2,000-point k-mesh for the density of states, spin-polarised): 77 s (275 k-points) and 2.0 min (1,024 k-points) on 16 vCPUs (AMD EPYC)."]}}